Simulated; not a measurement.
{"formula": "NaAmBO3", "space_group": "C2/m", "property": "electric field gradients and quadrupole couplings", "method": {"name": "r²SCAN", "program": "dft", "known_error": "In our tests on 74 crystals, none a known magnet or with a U, 83 quadrupole couplings lay typically 10% from the measured ones, but small ones can be far off, and in four salts with nearly degenerate d orbitals Fe's Mössbauer splittings were mostly 1.6 to 3 times too large."}, "notes": ["The gradients are for atoms at rest. Vzz is the tensor's principal value of largest size. A coupling is the size of eQVzz/h, for the isotope's tabulated quadrupole moment Q (Stone, IAEA, INDC(NDS)-0833, 2021). A site's number counts its element's sites in the structure's order.", "Spin–orbit coupling is left out, which can move the gradients at and beside Am. In our tests it moved some heavy elements' by next to nothing, and Bi's in Bi₂Se₃ by over half.", "The gradients are those of the magnetic state, whose order, uneven filling of the orbitals or slight distortion can give a site a gradient or an asymmetry that the structure's symmetry forbids. Where it makes a site's atoms differ, the largest is given. An NQR line leaves out the hyperfine field of that order, which would split it.", "The remaining notes are on the crystal's structure and ground state.", "Nearly all the compounds of Am from which the hull is built are copies of like elements' compounds, so a missing competing phase is likelier than usual.", "A partly filled 5f shell has several states in r²SCAN, and a calculation can end in one that is up to 0.1 eV per atom above the lowest, with another gap and another ranking of the magnetic orders. In our tests against measurement, r²SCAN bound trivalent americium too weakly, by about 0.8 eV for each Am atom, and tetravalent by 0.4. So it can make americium divalent where it really isn't.", "The ground state's moments on americium are the spins alone, without the orbital moments that spin–orbit coupling brings. In trivalent americium, the usual kind, the orbital moment cancels the spin, so americium may really have no moment.", "r²SCAN can give a metal moments that are too large, or that the real one lacks, and can choose the wrong order."], "caution": "The crystal's structure or ground state is in some doubt; see the notes after the results.", "structure": {"cell": {"a": 9.208, "b": 5.416, "c": 6.023, "beta": 101.94}, "sites": [["Na", "2a", 0, 0, 0], ["Na", "2c", 0, 0, 0.5], ["Am", "4i", 0.3335, 0, 0.2641], ["B", "4i", 0.3334, 0, 0.7493], ["O", "4i", 0.2082, 0, 0.843], ["O", "8j", 0.1047, 0.2811, 0.3037]], "relaxed_in": "r²SCAN", "starting_structure": "a guess, made by putting other elements into another crystal's structure, with its cell estimated from like compounds, by learned potentials and a fit to DFT's volumes"}, "values": {"sites": {"Na1": {"Vzz_1e21_V_per_m2": -0.7, "asymmetry": 0.44, "isotope": "23Na", "quadrupole_coupling_size_MHz": 1.77, "highest_NQR_line_MHz": 0.912}, "Na2": {"Vzz_1e21_V_per_m2": 1.47, "asymmetry": 0.41, "isotope": "23Na", "quadrupole_coupling_size_MHz": 3.7, "highest_NQR_line_MHz": 1.9}, "Am": {"Vzz_1e21_V_per_m2": null}, "B": {"Vzz_1e21_V_per_m2": 2.55, "asymmetry": 0.01, "Vzz_axis": "at 89° to its shortest bond (to O)", "isotope": "11B", "quadrupole_coupling_size_MHz": 2.5, "highest_NQR_line_MHz": 1.25}, "O1": {"Vzz_1e21_V_per_m2": -4.94, "asymmetry": 0.73, "isotope": "17O", "quadrupole_coupling_size_MHz": 3.06, "highest_NQR_line_MHz": 0.846}, "O2": {"Vzz_1e21_V_per_m2": -5.21, "asymmetry": 0.41, "isotope": "17O", "quadrupole_coupling_size_MHz": 3.23, "highest_NQR_line_MHz": 0.938}}}, "ground_state": {"method": "r²SCAN", "program": "dft", "energy_above_hull_meV_per_atom": 34, "magnetic_order": "ferromagnetic", "kind_of_order_is_decided_in_this_method": false}, "notes_on_the_results": {"notes": ["In 10²¹ V/m², Vzz comes out as +16.6 (asymmetry 0.75) at Am. That isn't given as a value, since the f shell may be partly filled, and this calculation can't be relied on for which of its orbitals are filled.", "By Löwdin's projections, B's p orbital along the axis of Vzz holds 0.59 electrons, and the two across it 0.65 each on average. These counts move charge from anions to cations, so they compare only between sites with like neighbours, and to about 0.03 electron. In our tests an imbalance of under 0.2 electron followed the gradient poorly.", "At Na1, Na2, O1 and O2, a coarser mesh of k-points may change the gradient by up to a quarter, or by 0.04 × 10²¹ V/m² where it is small.", "The remaining notes are on the crystal's structure and ground state.", "The magnetic order is undecided, since the lowest states are too close to rank with confidence.", "r²SCAN puts the filled 5f levels of americium too high and the empty ones too low, which can close a gap, and then makes its magnetic order unreliable. Such salts are usually insulators, so the real crystal may well have a gap.", "Spin–orbit coupling takes the ground state's density of states at the Fermi level from 0.06 to 0.23 per eV per atom."]}, "run_times": {"this_property": ["r²SCAN single point with electric field gradients, 2 runs (12 atoms, spin-polarised): 50 s (567 k-points) and 83 s (1,296 k-points) on 16 vCPUs (Intel Xeon).", "r²SCAN single point (12 atoms, 576 k-points, spin-polarised): 27 s on 16 vCPUs (AMD EPYC).", "Together these used 43 vCPU-minutes."]}}